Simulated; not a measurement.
{"formula": "CsKZrCl6", "space_group": "P-31c", "property": "band gap", "method": {"name": "HSE06, without phonons or spin–orbit coupling, but for the values that name the coupling", "program": "dft"}, "notes": ["HSE06's band edges were sought on its k-mesh, at points where the ground state's bands lie at or near their edges, and where its own levels pointed to a narrower gap. So a place that symmetry doesn't fix is usually taken from those bands, and is only rough.", "Coordinates of k are in the reciprocal axes of the conventional cell."], "values": {"band_gap_eV": 5.17, "gap_type": "indirect", "valence_top_at": "near k = (0.54, −0.26, 0.41)", "conduction_bottom_at": "Γ", "least_direct_gap_eV": 5.21, "least_direct_gap_at": "Γ", "band_gap_with_spin_orbit_eV": 5.15}, "structure": {"cell": {"a": 7.636, "c": 12.665}, "sites": [["Cs", "2b", 0, 0, 0], ["K", "2c", "1/3", "2/3", 0.25], ["Zr", "2d", "2/3", "1/3", 0.25], ["Cl", "12i", 0.061, 0.411, 0.6366]], "relaxed_in": "r²SCAN+rVV10", "starting_structure": "a calculated one from the Alexandria database"}, "ground_state": {"method": "r²SCAN+rVV10", "program": "dft", "energy_above_hull_meV_per_atom": 77, "band_gap_eV": 4.24, "magnetic_order": "none"}, "notes_on_the_results": {"notes": ["The gap with spin–orbit coupling is HSE06's, less the 0.02 eV that the coupling takes from the gap in r²SCAN on this structure."], "on_the_method": {"known_error": "In our tests on ten ionic halides to which it gave 4 to 6 eV, HSE06 was 1.1 to 2.6 eV narrower than the measured band gap."}}, "run_times": {"this_property": ["HSE06 single point with band energies (18 atoms, 12 k-points, bands at 4 k-points): 49 s on 16 vCPUs (Intel Xeon).", "r²SCAN single point, 2 runs (18 atoms): 13 s (18 k-points) and 22 s (75 k-points) on 4 vCPUs.", "r²SCAN single point with band energies, 3 runs (18 atoms, 18 k-points): from 10 s (bands at 25 k-points) to 17 s (bands at 34 k-points) on 16 vCPUs (Intel Xeon), summing to 40 s.", "r²SCAN+SOC single point with band energies (18 atoms, 18 k-points, with a search for the band edges over many further k-points): 20 s on 16 vCPUs (Intel Xeon).", "Together these used 31 vCPU-minutes.", "Of these, the runs added for a study of the band edges with spin–orbit coupling (methods run: r²SCAN, r²SCAN+SOC) used 18 vCPU-minutes.", "A calculation may also rest on runs that weren't added for it."]}}